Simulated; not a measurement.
{"formula": "Bi2MnSnO6", "space_group": "R3", "property": "band gap and magnetic moments under pressure", "method": {"name": "r²SCAN+U (U = 1.7 eV on Mn), from cells of slightly less and more volume with the shape and atoms relaxed, at 0 K", "program": "dft", "known_error": "In our tests of r²SCAN on nine mostly stiff crystals without moments, the gap's dE/d ln V was on average 1.0 eV from the measured one and its dE/dP 7 meV per GPa, though a soft crystal's error per GPa can be many times that, and those tests say nothing of a magnet's slopes."}, "notes": ["The slopes leave out spin–orbit coupling, which can change them.", "The remaining notes are on the crystal's structure and ground state.", "In our tests on oxides, the gap in r²SCAN with a U missed measured ones by 0.5 eV on average, and was about as often too wide as too narrow.", "With spin–orbit coupling a gap in r²SCAN+U is usually too narrow, so it needn't be nearer the real one than the gap without.", "r²SCAN+U can choose the wrong magnetic order, or give one to a crystal that really has none."], "values": {"gap_slope_with_pressure_meV_per_GPa": -38.0, "gap_slope_with_log_volume_eV": 3.16, "least_direct_gap_slope_with_log_volume_eV": 3.19, "log_moment_slope_with_log_volume": 0.04, "hydrostatic_bulk_modulus_GPa": 83.3}, "structure": {"cell": {"a": 5.786, "c": 14.419}, "sites": [["Bi", "3a", 0, 0, 0], ["Bi", "3a", 0, 0, 0.4983], ["Mn", "3a", 0, 0, 0.2215], ["Sn", "3a", 0, 0, 0.7122], ["O", "9b", 0.095, 0.3506, 0.7767], ["O", "9b", 0.0969, 0.7238, 0.2787]], "relaxed_in": "r²SCAN+U (U = 1.7 eV on Mn)", "starting_structure": "a calculated one from the Alexandria database"}, "ground_state": {"method": "r²SCAN+U", "program": "dft", "energy_above_hull_meV_per_atom": 38, "band_gap_eV": 2.52, "band_gap_with_spin_orbit_eV": 2.13, "magnetic_order": "antiferromagnetic"}, "notes_on_the_results": {"notes": ["With 2% less and more volume (steps of 0.02 in ln V), and the shape and atoms relaxed, in the same magnetic order, the pressure changes by +1.82 and −1.51 GPa, which is a bulk modulus of 83.3 GPa. Each 1% of volume changes a by 0.21% and c by 0.58%.", "The r²SCAN+U gap changes by −68 meV when squeezed and by +58 meV when stretched, so dE/d ln V is 3.16 eV and dE/dP is −38.0 meV per GPa.", "The least direct gap changes by −70 meV when squeezed and by +58 meV when stretched, so its dE/d ln V is 3.19 eV and its dE/dP is −38.3 meV per GPa.", "The integral of the spin density's size, which is 0.50 μB per atom, changes by −0.09% when squeezed and by +0.08% when stretched, so d ln m/d ln V is 0.04."]}, "run_times": {"this_property": ["r²SCAN+U relaxation in a fixed cell, 11 runs (20 atoms, 150 k-points, spin-polarised): from 65 s (4 steps) to 96 s (6 steps) on 16 vCPUs (AMD EPYC), summing to 15 min.", "r²SCAN+U single point with band energies, 3 runs (20 atoms, 150 k-points, spin-polarised): from 34 s to 47 s (both of those: bands at 38 k-points) on 16 vCPUs (AMD EPYC), summing to 2.0 min.", "Together these used 4.5 vCPU-hours."]}}